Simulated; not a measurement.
{"title": "AsH₃ forming from AsH₂ and a neighbouring AsH, on bare In₀.₅Ga₀.₅As(110) (after 3 HCl)", "sort": "an anion's removal by a neighbour's proton", "process": "chemical etching, by neutral molecules or atoms in a vacuum, with no ions, light or solvent", "equation": "*AsH₂ + *AsH → *As + AsH₃(g)", "notation": "A star marks an atom that is bound to the rest of the solid, a dot a dangling bond, and (g) one molecule or atom in the gas.", "surface": "bare In₀.₅Ga₀.₅As(110). The surface had already been through *Ga + *As + HCl(g) → *Ga–Cl + *As–H. Then came *Ga + *AsH + HCl(g) → *Ga–Cl + *AsH–H. Then came *Ga + *As + HCl(g) → *Ga–Cl + *As–H. Each earlier step gave the lowest such product that a search found, whatever its barrier.", "series": [{"series": "An anion takes a neighbour's proton and leaves (the earlier steps: 3 × HCl)", "what_changes": "the surface and its site", "here": "bare In₀.₅Ga₀.₅As(110); AsH₂"}], "method": {"slab": "The slab was cut from the bulk crystal, with 5 atomic layers and a bare, relaxed back. The lowest 2 are held. For this record DFT relaxed all but the 24 held atoms of the slab's 66 (Ga₁₅In₁₅As₃₀H₃Cl₃), in a periodic cell of 10.16 by 14.35 Å at 90° (1.46 nm²) that is 22.5 Å high. The cell's sides and the held atoms' places were set beforehand, with our DFT code, another plane-wave PAW code.", "dft": "Plane-wave PAW DFT in VASP 6.6.1, with a cutoff of 500 eV, a 2×2 mesh of k-points shifted from Γ by 0.5 and 0.5 of a step, Gaussian smearing of 0.01 eV and a dipole correction. Each gas is one molecule in a box, at the same cutoff. The PAW datasets are VASP's As_GW, As_d, Cl_h, Ga_d, H_GW and In_d, whose projectors are applied in real space on slabs. Of an element's two, the one with the d shell as valence is for its atoms in the bonds that the search named, those that leave, those bound to N, O or F before the step, and a gas's. Structures were converged on r²SCAN+rVV10's own forces, to 0.045 eV/Å unless a doubt says otherwise, by our optimiser, in which a learned potential only chooses the next point. A few later relaxations took BFGS steps instead. Each energy is then a single point from a fresh start, with its total moment held at a whole number. Where a closed shell on a slab had orbitals that polarise easily, or a narrow gap, a start with opposed moments was tried too, and a triplet if that won, if the gap was narrow or, in r²SCAN+rVV10, if one atom had filled and empty levels close together. A molecule with a small gap was tried at other total moments. Other methods began from r²SCAN+rVV10's moments, and on a slab kept an open shell's total. The lowest state is given, and that search can miss a lower one. The values in HSE06-D3(BJ), rev-vdW-DF2 and RPBE are such single points on r²SCAN+rVV10's structures, and not those methods' own minima or saddles. RPBE has no dispersion term, so can put a state that dispersion binds, as it does a large adsorbed molecule, far too high. Short launches in RPBE start each run, seed its spins, and print the charges of r²SCAN+rVV10's orbitals, which they then hold still. Their energies and forces, of which VASP can warn, aren't used. HSE06's exact exchange is on VASP's coarser grid (PRECFOCK = Fast), which by an estimate puts about 1% of such cases off by 0.02 to 0.05 eV, or over 10% of a small value.", "search": "Paths were searched with the potential PET-MAD (PET-MAD-S 1.6, learned from r²SCAN without spin), with D3(BJ) added. From 1 choice of reacting atoms it relaxed 96 poses with the bonds half made, tried to climb from 2 of them to saddles, and drove the bonds from 10 other starts, and found 12 paths, repeats included. 4 of the lowest paths were then tried in DFT. The record gives the lowest, preferring those without side reactions. Each saddle has a negative curvature in DFT, and was followed down on both sides. A lower path, or another reaction altogether, may exist. Beside those counts, a second search from 21 new starts, with another learned potential, offered DFT two further paths. The path that is given came from it. The lowest product was also sought by a second search, from new starts. DFT also relaxed another form of the surface before the step, which was built from another halogen's case.", "zero_point_terms": "They are harmonic, from the vibrations of 13 atoms at and around the reacting bonds, with all the others held. DFT's are from central differences of 0.03 Å, which soften the turning of an X–H, so that a free H₂'s or HF's reads up to about 200i cm⁻¹. "}, "known_errors": ["This sort of step hasn't been checked against measurements. Where 17 saddles from the same search were set against experiments, mostly for small molecules on silicon and metals, r²SCAN+rVV10's energy from the gas was off by 0.38 eV on average (70% of their mean size), and too low in 16. These checks, and any counts of repeated searches, are from calculations in our DFT code, another code. The quickest 26 of 28 steps that were searched afresh in both codes had the same sort of outcome, though in one a search found only a part of the path. Their r²SCAN+rVV10 barriers and other energies differed by a mean 0.018 eV (under 2%), and by at most 0.05 eV but for two reaction energies (0.13 and 0.28 eV), whose searches probably found different products. The other 2 weren't compared.", "In a random 44 steps with a whole barrier, a harder search from another seed moved that by a mean 0.04 eV (3%), and lowered no highest saddle by over 0.05 eV, but in two it found only a barrier 0.3 or 0.5 eV (5 or 48%) higher. Of eight with a partial or stray path, it lowered one by 1.05 eV (75% of those barriers' mean). Of 11 with no barrier, it gave a saddle in one. ", "Energies are electronic ones, extrapolated to no smearing, with no zero-point, thermal or entropy terms and no spin–orbit coupling. They hold for this slab and coverage, and the slab's size wasn't varied for this case.", "A surface that earlier steps prepared may not be in its lowest form. "], "doubts": ["The alloy is modelled as ordered, with alternate cube planes of In and Ga, so that the two alternate along the face's chains.", "Some of these results are doubtful; see the notes after them."], "reacting_bonds": {"mechanism_searched": "A proton moves from AsH to AsH₂, which leaves as AsH₃.", "site_and_mechanism": "directly", "bonds_to_form": ["As49–H66"], "bonds_to_break": ["As60–H66"], "bonds_free_to_break_or_stay": ["As49–Ga44", "As49–In52"]}, "outcome": "One saddle was found on the path. Once what leaves is taken away, Cl63 moves by 2.0 Å and bonds to Ga44. No path with both motions was calculated, and one may rise higher. ", "values": [{"quantity": "barrier, for a later part of the step", "definition": "The energy of the saddle less that of the surface before the step.", "eV": {"r²SCAN+rVV10": 1.34, "HSE06-D3(BJ)": 1.46, "rev-vdW-DF2": 1.1, "RPBE": 1.08}, "agreement": "The slab's 3 methods with dispersion span 0.36 eV, or 27% of r²SCAN+rVV10's value.", "zero_point_term_to_add_eV": {"r²SCAN+rVV10": -0.1}}, {"quantity": "reverse barrier, for a part of the step", "definition": "The energy of the saddle less that of the path's end.", "eV": {"r²SCAN+rVV10": 0.56, "HSE06-D3(BJ)": 0.63, "rev-vdW-DF2": 0.54, "RPBE": 0.57}, "agreement": "The slab's 3 methods with dispersion span 0.09 eV, or 16% of r²SCAN+rVV10's value.", "zero_point_term_to_add_eV": {"r²SCAN+rVV10": -0.12}}, {"quantity": "reaction energy"}, {"quantity": "reaction energy to the lowest product found"}, {"quantity": "reaction energy before anything leaves"}, {"quantity": "desorption energy of what leaves", "definition": "The energy of the products apart less that of the path's end. It includes the surface's relaxation afterwards, and no barrier to it was searched for. In r²SCAN+rVV10 its surface after the step lies 0.21 eV above the lowest product found, so a better way to the gas may need up to that much less.", "eV": {"r²SCAN+rVV10": -0.21, "HSE06-D3(BJ)": 0.0, "rev-vdW-DF2": -0.25, "RPBE": -0.95}, "agreement": "The slab's 3 methods with dispersion span 0.25 eV, or 119% of r²SCAN+rVV10's value. RPBE, without dispersion, has the same sign as r²SCAN+rVV10.", "zero_point_term_to_add_eV": {"r²SCAN+rVV10": -0.06}}, {"quantity": "reaction energy, from a lower form of the surface"}], "states": {"about": "All of these are r²SCAN+rVV10's, unless a key names another method. An atom's number is its place in the cell, and a bonded neighbour is any atom within about 1.3 times the sum of the covalent radii, which at a saddle can be a mere contact. Energies count from the surface before the step, with any arriving gas far away. An imaginary wavenumber is from DFT's curvature along a direction that the optimiser's model gave, so its size is roughly a lower limit. Stiff vibrations are the harmonic ones above 1300 cm⁻¹, of the atoms around the reacting bonds alone. A slab's gap and edges are those of the whole thin slab at its k-points, surface states and underside included, so they aren't the material's own. Those points omit Γ, so they can overstate even the slab's gap, and serve only to compare states. Where a molecule has no bound empty level, its LUMO is a state of its box. The dipole is the whole cell's, and is positive where its positive end is on top. Bader's charges are from VASP's smooth valence density, in basins that critic2 found, and in tests lay up to 0.23 e from those of our DFT code (about 6% of Si's, and 10% of H's). ", "in_order": [{"state": "the surface before the step", "is": "a minimum", "energy_eV": 0.0, "lengths_Å": {"As49–H66": 4.26, "As60–H66": 1.5, "As49–Ga44": 2.52, "As49–In52": 2.62}, "stiff_vibrations_per_cm": [2218, 2231, 2244], "bonded_neighbours_Å": {"Ga44": "As38 2.42, As47 2.43, As35 2.47, As49 2.52", "As49": "H64 1.50, H62 1.50, Ga44 2.52, In52 2.62", "In52": "As37 2.55, As60 2.57, As49 2.62", "As60": "H66 1.50, Ga57 2.51, In52 2.57, In41 2.69", "H66": "As60 1.50"}, "bader_charges_e": {"Ga44": 0.73, "As49": 0.19, "In52": 0.8, "As60": -0.28, "H66": -0.15}, "gap_eV": {"r²SCAN+rVV10": 1.34, "HSE06-D3(BJ)": 1.72}, "band_edges_from_the_vacuum_eV": {"r²SCAN+rVV10": {"highest_filled": -5.87, "lowest_empty": -4.53}, "HSE06-D3(BJ)": {"highest_filled": -6.05, "lowest_empty": -4.33}}, "dipole_e_Å": -0.41}, {"state": "the path's start", "is": "a minimum", "energy_eV": 0.03, "lengths_Å": {"As49–H66": 4.06, "As60–H66": 1.5, "As49–Ga44": 2.47, "As49–In52": 2.63}, "other_bonds_since_the_reactants": "In52–Cl63 formed, and In53–Cl61 parted"}, {"state": "the saddle", "is": "a saddle", "energy_eV": 1.34, "lengths_Å": {"As49–H66": 1.89, "As60–H66": 1.79, "As49–Ga44": 2.57, "As49–In52": 3.5}, "angles_deg": {"As60–H66–As49": 149, "Ga44–As49–H66": 118, "In52–As49–H66": 53}, "imaginary_wavenumber_per_cm": 766, "stiff_vibrations_per_cm": [2077, 2191], "bonded_neighbours_Å": {"Ga44": "As38 2.43, As47 2.44, As35 2.54, As49 2.57", "As49": "H64 1.51, H62 1.53, H66 1.89, Ga44 2.57", "In52": "As37 2.51, As60 2.55, Cl63 2.53", "As60": "H66 1.79, In52 2.55, In41 2.66, Ga57 2.69", "H66": "As60 1.79, As49 1.89"}, "bader_charges_e": {"Ga44": 0.71, "As49": 0.34, "In52": 0.88, "As60": -0.43, "H66": 0.01}, "gap_eV": {"r²SCAN+rVV10": 1.64, "HSE06-D3(BJ)": 1.99}, "dipole_e_Å": -0.4, "other_bonds_since_the_reactants": "In52–Cl63 formed, and In53–Cl61 parted"}, {"state": "the path's end", "is": "a minimum", "energy_eV": 0.78, "lengths_Å": {"As49–H66": 1.51, "As60–H66": 3.26, "As49–Ga44": 2.69, "As49–In52": 3.94}, "stiff_vibrations_per_cm": [2134, 2193, 2228], "bonded_neighbours_Å": {"Ga44": "As38 2.42, As47 2.44, As35 2.48, As49 2.69", "As49": "H64 1.51, H66 1.51, H62 1.52, Ga44 2.69", "In52": "As37 2.53, As60 2.53, Cl63 2.58", "As60": "In52 2.53, In41 2.64, Ga57 2.54", "H66": "As49 1.51"}, "bader_charges_e": {"Ga44": 0.72, "As49": 0.71, "In52": 0.84, "As60": -0.49, "H66": -0.19}, "gap_eV": {"r²SCAN+rVV10": 1.65, "HSE06-D3(BJ)": 2.01}, "dipole_e_Å": -0.44, "other_bonds_since_the_reactants": "In52–Cl63 formed, and In53–Cl61 parted"}, {"state": "the surface after the step", "is": "a minimum", "bonded_neighbours_Å": {"Ga44": "Cl63 2.38, As38 2.42, As47 2.44, As35 2.45", "In52": "As60 2.51, As37 2.55, Cl63 2.71", "As60": "In52 2.51, In41 2.65, Ga57 2.53"}, "bader_charges_e": {"Ga44": 0.88, "In52": 0.82, "As60": -0.53}, "gap_eV": {"r²SCAN+rVV10": 1.68, "HSE06-D3(BJ)": 2.04}, "band_edges_from_the_vacuum_eV": {"r²SCAN+rVV10": {"highest_filled": -5.99, "lowest_empty": -4.31}, "HSE06-D3(BJ)": {"highest_filled": -6.17, "lowest_empty": -4.13}}, "dipole_e_Å": -0.49, "other_bonds_since_the_reactants": "Ga44–Cl63 and In52–Cl63 formed, and In53–Cl61 and Ga55–Cl63 parted"}, {"state": "the leaving gas", "is": "a molecule of AsH₃", "lengths_Å": {"As49–H66": 1.52}, "stiff_vibrations_per_cm": [2181, 2198, 2200], "bonded_neighbours_Å": {"As49": "H62 1.52, H64 1.52, H66 1.52", "H66": "As49 1.52"}, "bader_charges_e": {"As49": 0.73, "H66": -0.24}, "homo_lumo_gap_eV": {"r²SCAN+rVV10": 6.76, "HSE06-D3(BJ)": 6.84}}]}, "structures": {"about": "Positions in Å of the reacting groups and the atoms that hold them, with the vacuum along +z. The minima and saddles are r²SCAN+rVV10's. The slab is periodic in its plane, so two bonded atoms may be printed a cell apart.", "the path's start": "As35 -0.70 2.29 10.58; As37 -0.96 -1.25 12.47; As38 2.74 3.53 12.44; In41 3.32 0.96 12.65; Ga44 0.32 3.73 12.33; As47 -0.68 5.91 12.60; As49 0.05 2.74 14.58; In52 -0.21 0.12 14.53; Ga57 3.68 -2.75 14.58; As60 2.36 -0.57 14.62; H62 1.28 3.10 15.36; Cl63 -2.37 0.74 15.92; H64 -1.00 3.36 15.46; H66 2.91 0.15 15.82", "the saddle": "As35 -0.67 2.31 10.67; As37 -1.03 -1.42 12.27; As38 2.75 3.58 12.40; In41 3.31 1.02 12.62; Ga44 0.33 3.65 12.58; As47 -0.70 5.86 12.69; As49 0.70 3.02 15.05; In52 0.08 -0.33 14.24; Ga57 3.67 -2.45 14.68; As60 2.52 -0.03 14.93; H62 1.58 4.24 15.30; Cl63 -1.73 0.98 15.44; H64 -0.37 3.41 16.05; H66 1.81 1.54 15.43", "the path's end": "As35 -0.71 2.26 10.61; As37 -0.97 -1.37 12.36; As38 2.73 3.51 12.46; In41 3.32 0.92 12.73; Ga44 0.32 3.71 12.34; As47 -0.70 5.91 12.62; As49 0.23 3.52 15.02; In52 0.28 -0.36 14.32; Ga57 3.63 -2.41 14.64; As60 2.68 -0.09 15.08; H62 1.09 4.74 15.29; Cl63 -1.60 1.07 15.38; H64 -0.92 3.89 15.91; H66 0.98 2.56 15.92"}, "notes_on_the_results": {"doubts": ["What leaves is still bonded at the path's end (Ga44–As49), yet its leaving costs little or nothing. The surface's rearrangement afterwards probably hides that cost, so the desorption energy and the largest rise may be far too low.", "By the surface after the step, In53–Cl61 parted too. The equation doesn't show that, and the energies include it.", "By the path's start Cl61 and Cl63 have already moved by over 1 Å, with In52–Cl63 formed, and In53–Cl61 parted. No saddle was located for that, and one may lie higher."]}, "run_times": ["search for the lowest product with the learned potential PET-MAD and D3(BJ), 4 runs (62 to 66 atoms): 96 to 159 s each on 16 vCPUs (Intel Xeon).", "r²SCAN+rVV10 relaxation in VASP, with the learned potential PET-MAD choosing the steps, 14 runs (60 to 66 atoms): 554 to 8,433 s each on 32 vCPUs (AMD EPYC, Intel Xeon).", "r²SCAN+rVV10 single point in VASP, after a rough start in RPBE, 20 runs (60 to 66 atoms): 481 to 4,923 s each on 32 vCPUs (AMD EPYC, Intel Xeon).", "r²SCAN+rVV10 relaxation of a molecule in VASP, with the learned potential PET-MAD choosing the steps, 3 runs (2 to 4 atoms): 57 to 160 s each on 8 vCPUs (AMD EPYC, Intel Xeon).", "r²SCAN+rVV10 single point of a molecule in VASP, after a rough start in RPBE, 3 runs (2 to 4 atoms): 91 to 106 s each on 8 vCPUs (AMD EPYC, Intel Xeon).", "relaxations with the learned potential PET-MAD and D3(BJ), 2 runs (62 to 66 atoms): 50 to 65 s each on 8 vCPUs (AMD EPYC).", "search for the step's paths with the learned potential PET-MAD and D3(BJ) (66 atoms): 499 s on 16 vCPUs (Intel Xeon).", "starts for a second search with the learned potential PET-MAD and D3(BJ) (66 atoms): 220 s on 8 vCPUs (AMD EPYC).", "searches for saddles and their ends with a learned potential, and not DFT (66 atoms): 27 s on one shared H100.", "single points on a second search's paths with the learned potential PET-MAD and D3(BJ) (66 atoms): 56 s on 4 vCPUs (AMD EPYC).", "r²SCAN+rVV10 search for saddles and their ends in VASP, with the learned potential PET-MAD choosing the steps (66 atoms): 19,101 s on 32 vCPUs (AMD EPYC).", "first guesses at the step's saddles with the learned potential PET-MAD and D3(BJ) (66 atoms): 165 s on 16 vCPUs (Intel Xeon).", "relaxations with a learned potential, and not DFT (62 atoms): 17 s on one shared H100.", "checks of the proposed structures with the learned potential PET-MAD and D3(BJ) (66 atoms): 25 s on 8 vCPUs (AMD EPYC).", "r²SCAN+rVV10 relaxation in VASP, by BFGS steps, 2 runs (62 to 66 atoms): 3,885 to 4,213 s each on 32 vCPUs (AMD EPYC, Intel Xeon).", "rev-vdW-DF2 single point in VASP, after a rough start in RPBE, 6 runs (62 to 66 atoms): 782 to 1,265 s each on 32 vCPUs (AMD EPYC, Intel Xeon).", "RPBE single point in VASP, after a rough start in RPBE, 6 runs (62 to 66 atoms): 548 to 889 s each on 32 vCPUs (AMD EPYC, Intel Xeon).", "HSE06-D3(BJ) single point in VASP, after a rough start in RPBE, 6 runs (62 to 66 atoms): 2,019 to 14,052 s each on 32 vCPUs (AMD EPYC, Intel Xeon).", "rev-vdW-DF2 single point of a molecule in VASP, after a rough start in RPBE (4 atoms): 37 s on 8 vCPUs (Intel Xeon).", "RPBE single point of a molecule in VASP, after a rough start in RPBE (4 atoms): 18 s on 8 vCPUs (Intel Xeon).", "HSE06-D3(BJ) single point of a molecule in VASP, after a rough start in RPBE (4 atoms): 23 s on 8 vCPUs (Intel Xeon).", "r²SCAN+rVV10 force constants by finite differences in VASP, 4 runs (62 to 66 atoms): 8,057 to 18,582 s each on 32 vCPUs (AMD EPYC, Intel Xeon).", "r²SCAN+rVV10 force constants by finite differences in VASP (4 atoms): 602 s on 8 vCPUs (Intel Xeon)."]}